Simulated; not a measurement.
{"formula": "Tl4Pu3TiS8", "space_group": "R-3m", "property": "magnetic ground state among collinear orders", "method": {"name": "r²SCAN+rVV10", "program": "dft", "known_error": "On compounds of Ce, Yb and the actinides in our tests, it told rightly whether a magnet has a net moment or is an antiferromagnet in 29 of 41, and gave moments to 30 of 43 that have no magnetic order."}, "notes": ["The moments are spins alone, and a site's is that within a sphere whose radius is about 0.4 of its atom's shortest bond.", "A label such as S1 counts that element's sites, in the structure's order.", "The values with spin–orbit coupling rest on a further run, with no atom moved and the spins started along c. All the others leave it out. A small change in an actinide's spin doesn't show that the coupling matters little.", "A partly filled 5f shell has several states in r²SCAN, and a calculation can end in one that is up to 0.1 eV per atom above the lowest, with another gap and another ranking of the magnetic orders.", "The moments on plutonium are the spins alone, without the orbital moment, which opposes the spin and is usually as large or larger. The real moments on plutonium, and their order, may be quite different, or they may vanish. With five 5f electrons plutonium's real moment is about 1 μB at most, and with six it is zero, so a larger spin here doesn't mean a larger real moment.", "r²SCAN puts the filled 5f levels of plutonium too high and the empty ones too low, so the real gap may be much wider than r²SCAN's."], "caution": "Some of these results are doubtful; see the notes after them.", "structure": {"cell": {"a": 7.956, "c": 22.231}, "sites": [["Tl", "3a", 0, 0, 0], ["Tl", "9e", 0.5, 0, 0], ["Pu", "9d", 0.5, 0, 0.5], ["Ti", "3b", 0, 0, 0.5], ["S", "6c", 0, 0, 0.2357], ["S", "18h", 0.1549, 0.8451, 0.5646]], "relaxed_in": "r²SCAN+rVV10", "starting_structure": "a calculated one from the Alexandria database"}, "values": {"magnetic_order": "ferromagnetic", "kind_of_order_is_decided_in_this_method": false, "net_moment_μB_per_formula_unit": 16.0, "magnetisation_T": 0.46, "site_moments_μB": {"Pu": 4.71, "Ti": 0.82, "S1": -0.07, "S2": -0.05}, "with_spin_orbit": {"sizes_of_spin_moments_μB": {"Pu": 4.5, "Ti": 0.84}, "net_spin_moment_μB_per_formula_unit": 15.52}, "without_it_on_the_same_k_points": {"sizes_of_spin_moments_μB": {"Pu": 4.71, "Ti": 0.82}, "net_spin_moment_μB_per_formula_unit": 16.0}, "list_of_orders": [{"order": "spins opposed in 2/3 of the Pu–Pu pairs at 3.98 Å, 1/3 of the Pu–Ti pairs at 3.98 Å and 2/3 of the Pu–Pu pairs at 7.76 Å", "energy_meV_per_magnetic_atom": -4.8}, {"order": "spins opposed in 2/3 of the Pu–Pu pairs at 3.98 Å, 2/3 of the Pu–Ti pairs at 3.98 Å and 2/3 of the Pu–Pu pairs at 7.76 Å", "energy_meV_per_magnetic_atom": -0.8}, {"order": "spins opposed in none of the Pu–Pu pairs at 3.98 Å, none of the Pu–Ti pairs at 3.98 Å and all of the Pu–Pu pairs at 7.76 Å", "energy_meV_per_magnetic_atom": -0.2}, {"order": "parallel spins", "energy_meV_per_magnetic_atom": 0}, {"order": "Pu opposed to Ti (spins opposed in none of the Pu–Pu pairs at 3.98 Å, all of the Pu–Ti pairs at 3.98 Å and none of the Pu–Pu pairs at 7.76 Å)", "energy_meV_per_magnetic_atom": 28}]}, "ground_state": {"method": "r²SCAN+rVV10", "program": "dft", "energy_above_hull_meV_per_atom": 38}, "notes_on_the_results": {"notes": ["By their coarse meshes of k-points, the list's energies can be several meV off.", "The magnetic order is undecided, since the lowest states are too close to rank with confidence. One of them has a net moment of 4.0 μB per formula unit, and the values are for another.", "No state is clearly lower than this one, of those found from eight collinear starts. The list's distances and energies, per Pu or Ti atom, are from rougher runs with fewer k-points, on the structure relaxed from parallel spins. With the full k-points, and relaxed only where that promised a gain, the best other state (spins opposed in none of the Pu–Pu pairs at 3.98 Å, none of Pu–Ti at 3.98 Å and all of Pu–Pu at 7.76 Å) lies 0.2 meV per Pu or Ti atom lower. That is so slight that parallel spins are shown by convention. The list leaves out further states, from +3.5 up. In the list, the state at +28 is a metal."]}}